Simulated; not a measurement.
{"formula": "RbTl2ZnBr5", "space_group": "I4/mcm", "property": "effective masses", "method": {"name": "r²SCAN+rVV10 without spin–orbit coupling or phonons, as the bare bands' conductivity masses, averaged over each edge's carriers at 300 K", "program": "The DFT code and BoltzTraP2 26.3.1", "known_error": "Without spin–orbit coupling, masses in compounds of Tl, Pb, Bi, Po or At can be far off, and in our tests on two lead chalcogenides were about four times the measured ones or more."}, "notes": ["A carrier's mass is the harmonic mean over directions.", "The distance to the next band is the least at one k-point, among the states within 0.1 eV of the edge.", "Spin–orbit coupling on its heavy atoms can change the masses markedly.", "Spin–orbit coupling splits a degenerate valence top, and can make the holes' density-of-states mass lighter.", "Coordinates of k are in the reciprocal axes of the conventional cell.", "The remaining notes are on the crystal's structure and ground state.", "Without spin–orbit coupling, the gap in r²SCAN+rVV10 of a halide of Tl or Pb is typically about 10% too narrow.", "With spin–orbit coupling a gap in r²SCAN+rVV10 is usually too narrow, so it needn't be nearer the real one than the gap without."], "caution": "Some of these results are doubtful; see the notes after them.", "values": {"electron_mass_mₑ": 0.75, "electron_masses_by_direction_mₑ": {"in the ab plane": 0.57, "along c": 2.0}, "electron_density_of_states_mass_mₑ": 1.1, "effective_density_of_conduction_states_at_300_K_per_cm3": 2.7e+19, "conduction_bottom_at": "zone-boundary point k = (0, 0, 1)", "distance_to_the_next_conduction_band_eV": 0.14, "hole_mass_mₑ": 1.3, "hole_masses_by_direction_mₑ": {"in the ab plane": 0.91, "along c": 7.5}, "hole_density_of_states_mass_mₑ": 7.0, "effective_density_of_valence_states_at_300_K_per_cm3": 4.6e+20, "valence_top_at": "zone-boundary point k = (0, 0, 1)", "distance_to_the_next_valence_band_eV": 0.0}, "structure": {"cell": {"a": 8.674, "c": 15.08}, "sites": [["Rb", "4a", 0, 0, 0.25], ["Tl", "8h", 0.1533, 0.6533, 0], ["Zn", "4b", 0, 0.5, 0.25], ["Br", "4c", 0, 0, 0], ["Br", "16l", 0.1543, 0.6543, 0.3482]], "relaxed_in": "r²SCAN+rVV10", "starting_structure": "a calculated one from the Alexandria database"}, "ground_state": {"method": "r²SCAN+rVV10", "program": "dft", "energy_above_hull_meV_per_atom": 0, "magnetic_order": "none"}, "notes_on_the_results": {"notes": ["Two bands meet at the valence top, to within 5 meV.", "With spin–orbit coupling the valence top is at Γ, so the holes' masses may differ from these."]}, "run_times": {"this_property": ["r²SCAN+rVV10 single point with band energies, 6 runs (18 atoms, 16 k-points): from 12 s (bands at 18 k-points) to 66 s (bands at 320 k-points) on 16 vCPUs (Intel Xeon), summing to 3.5 min.", "r²SCAN+rVV10 single point with band energies (18 atoms, 16 k-points, bands at 2 k-points): 9 s on 4 vCPUs (Intel Xeon).", "BoltzTraP2, band interpolation and Boltzmann transport (18 atoms, 6 bands, 598 irreducible k-points): 9 s on 4 vCPUs (AMD EPYC).", "Together these used 56 vCPU-minutes."]}}